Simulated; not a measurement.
{"step": "Ir(acac)3* → Ir(CH3C(O)CHC(CH2)O)(acac)2* + H*", "abbreviations": {"acac": "acetylacetonate, C5H7O2"}, "face": "IrSi(011)", "about": "Part of a network of reactions for the thermal atomic layer deposition of IrSi on itself. The slab was cut from the crystal at rev-vdW-DF2's lattice (a = 5.556, b = 3.295, c = 6.265 Å), and is 7.4 Å thick, with its lowest 50% of atoms held and Si outermost. In rev-vdW-DF2 it had the lowest surface energy, by only 1 to 3%, of 38 endings of 9 low-index faces that aren't polar, each in its smallest cell, at chemical potentials midway between those of the film's equilibria with its two neighbouring solids. In rev-vdW-DF2's tests of this slab with Cl, CO and an adatom, a finer k-mesh than the energies' moved an energy of adsorption by up to 0.03 eV (1.6%), and more held layers by 0.07 eV (4.1%), where the percentages are of those energies' mean size.", "method": "Plane-wave PAW DFT in our DFT code. rev-vdW-DF2 made the structures and vibrations, from starts that learned potentials proposed, and r²SCAN+rVV10, optB88-vdW and RPBE are single points on those structures. optB88-vdW is close kin to rev-vdW-DF2, so their agreement shows little, and RPBE has no dispersion, so it binds large fragments too weakly. A star marks what is adsorbed. Each fragment is alone in its cell on a clean face, where a film that grows is crowded and rough. Energies are electronic, with no zero-point energy unless they say so. The slab is Ir48Si48, with its lowest 48 atoms held, in a cell of 1.57 nm² by 27.5 Å, with a dipole correction. Its k-mesh is 2×2 shifted for structures and 2×2 shifted for energies, which are extrapolated from a Gaussian smearing of 0.2 eV. Each energy had a search for lower electronic states. rev-vdW-DF2's also tested for a magnet, and the other methods have spin only where it found one. Wavenumbers are with the slab held still, so by the reduced mass the stretch of a bond to one of its atoms is too low, by up to about half where that atom is much the lighter. Reactants and products are each at their lowest found, and apart, from runs that aren't among those timed here. For a metal complex that any cycle doses, a whole silane, H2, O2, O3 and N2O, that is only among the forms in which it lands from the gas. Free molecules and solids were relaxed in rev-vdW-DF2 too, in cells and meshes of their own, and each method has one cutoff for them and the slab. Atoms count as bonded within 1.22 times the sum of their covalent radii plus 0.1 Å, and hollows of different stacking aren't told apart.", "search": "The learned potential PET-MAD began 18 scans and 40 guesses with the bonds half made, and refined the lowest, which it also tried at 24 other places. Another learned potential climbed from 32 copies of the lowest tops. DFT tried 2 of the lowest paths, and a lower one may exist. Moves between sites and conformers are taken to be faster than the step. One calculator jumped between all these structures, which is the likely cause of any warning on its trajectory's energy.", "known_errors": ["Against 15 barriers of small molecules on Ru, Rh, Ir and NiAl, derived from measurements (three are those of functionals that match molecular beams, one of them RPBE), the mean absolute error was 0.41 eV (46% of the mean size) in rev-vdW-DF2, 0.50 (55%) in r²SCAN+rVV10, 0.35 (39%) in optB88-vdW and 0.16 (18%) in RPBE. On average rev-vdW-DF2 put the 7 from the gas 0.56 eV (77%) too low, the 5 splittings on the surface 0.29 eV (31%) too low and the 3 recombinations 0.28 eV (22%) too high. In rev-vdW-DF2, 29 differences between them of over 0.2 eV (0.87 on average) were 58% off, and 86% had the right sign. So rev-vdW-DF2 missed our pass mark (0.2 eV and 25%, with differences under 50% off and 85% right in sign). RPBE met it. Trends between faces are barely tested. No measured case had a halogen, a precursor or a large ligand, or was on Mo or a silicide.", "In all 26 whole reactions that were checked against tabulated enthalpies (of metal halides, carbonyls and RuO₄), all four methods put the way from the gaseous precursor to the film too far uphill, by a mean 1.6 to 1.9 eV a molecule (47% to 57% of the mean size). Their spread doesn't show this error, and how it's shared among the steps is unknown.", "A random 162 steps were searched again on PET-MAD alone, about three times as hard and from another seed. In rev-vdW-DF2 its top was over 0.1 eV lower (about 14% of a typical barrier) in 24, and that much higher in 11. Only 10 of the lower ones were converged saddles that lead to the products, and those were at most 0.5 eV lower.", "As a test of the program alone, VASP made r²SCAN+rVV10 single points on the same structures for 1099 steps of smaller fragments without spin. Its barriers differed from our DFT code's by a mean 0.004 eV (0.6% of their mean size), and by at most 0.03."], "outcome": "The top is a saddle that was converged on DFT's forces, with a negative curvature along its mode. DFT relaxations from its two sides gave the structures before and after it. Those could stop at 0.05 eV/Å, so either may be a shelf and no true minimum.", "top_above_the_reactants_eV": {"rev-vdW-DF2": 1.17, "r²SCAN+rVV10": 1.07, "optB88-vdW": 1.31, "RPBE": 1.58, "range": "0.51 eV, 40% of their mean size (0.24 eV without RPBE)"}, "top_above_the_free_molecule_eV": {"rev-vdW-DF2": -0.79, "r²SCAN+rVV10": -1.47, "optB88-vdW": -0.8, "RPBE": 2.24, "range": "3.71 eV, 280% of their mean size (0.68 eV without RPBE)", "signs": "differ, but only by RPBE's"}, "reaction_energy_eV": {"rev-vdW-DF2": -1.94, "r²SCAN+rVV10": -2.24, "optB88-vdW": -1.95, "RPBE": -1.21, "range": "1.03 eV, 56% of their mean size (0.30 eV without RPBE)", "signs": "agree"}, "rates": {"about": "By transition-state theory, at kT/h over the highest in free energy of the top and the two sides, with no tunnelling, diffusion or count of equivalent paths. Where two fragments meet, a constant is per site, and is to be multiplied by both coverages. The adsorbate's atoms vibrate harmonically on a rigid slab, with imaginary modes and those under 50 cm⁻¹ raised to that, which understates the entropy of what is loosely bound.", "°C": [200, 300, 400], "forward": {"rev-vdW-DF2_zero_point_change_to_the_top_eV": -0.18, "rev-vdW-DF2_prefactor_over_the_top_at_300_°C_per_s": "4.2e+11", "log10_rate_constant_per_s": {"rev-vdW-DF2": [1.0, 2.9, 4.2], "r²SCAN+rVV10": [2.1, 3.8, 5.0], "optB88-vdW": [-0.5, 1.6, 3.1], "RPBE": [-3.4, -0.7, 1.1], "range": [5.5, 4.5, 3.9], "range_without_RPBE": [2.6, 2.2, 1.9]}}, "backward": {"rev-vdW-DF2_zero_point_change_to_the_top_eV": -0.01, "rev-vdW-DF2_prefactor_over_the_top_at_300_°C_per_s": "1.8e+12", "log10_rate_constant_per_s": {"rev-vdW-DF2": [-20.8, -15.0, -11.0], "r²SCAN+rVV10": [-22.8, -16.7, -12.4], "optB88-vdW": [-22.3, -16.3, -12.1], "RPBE": [-17.3, -12.2, -8.6], "range": [5.5, 4.5, 3.8], "range_without_RPBE": [2.0, 1.7, 1.4]}}, "from_the_gas": {"about": "Of an ideal gas that is trapped at every collision, and then either leaves or takes this step, on 15 sites a nm².", "collisions_per_site_and_s_at_10_Pa": [3600.0, 3300.0, 3100.0], "log10_chance_per_collision": {"rev-vdW-DF2": [-0.2, -1.5, -2.6], "r²SCAN+rVV10": [0.0, 0.0, 0.0], "optB88-vdW": [-0.2, -1.4, -2.6], "RPBE": [-32.1, -28.2, -25.4], "range": [32.1, 28.2, 25.4], "range_without_RPBE": [0.2, 1.5, 2.6]}}}, "in_rev-vdW-DF2": {"apart": {"Ir(acac)3*": "C to 1 Ir; O to 1 Si; C to 1 Si", "Ir(CH3C(O)CHC(CH2)O)(acac)2*": "Ir to 1 Si; C to 1 Si (×2); O to 1 Si (×2)", "H*": "H to 1 Ir"}, "along_the_path": {"before": {"eV_against_the_top_on_the_structures_mesh": -1.0, "parting_C39–H42_Å": 1.1, "bonded": "C to 1 Ir; O to 1 Si; C to 1 Si"}, "top": {"eV_against_the_top_on_the_structures_mesh": 0.0, "parting_C39–H42_Å": 1.83, "bonded": "C to 1 Ir; O to 1 Si; C to 1 Si (×2); H to 1 Ir"}, "after": {"eV_against_the_top_on_the_structures_mesh": -0.04, "parting_C39–H42_Å": 2.41, "bonded": "C to 1 Ir; O to 1 Si; C to 1 Si (×2); H to 1 Ir"}}, "at_the_top": {"bonds_to_the_slab_Å": {"C20–Ir(s)": [2.15], "O21–Si(s)": [1.72], "C22–Si(s)": [2.01], "C36–Si(s)": [2.13], "H42–Ir(s)": [1.67]}, "own_bonds_Å": {"C2–C6": 1.5, "Ir1–O7": 2.0, "C6–O7": 1.29, "C6–C8": 1.4, "C8–C10": 1.4, "C10–C11": 1.5, "Ir1–O15": 2.0, "C10–O15": 1.29, "C16–C20": 1.51, "Ir1–O21": 2.02, "C20–O21": 1.51, "C20–C22": 1.51, "C22–C24": 1.47, "C24–C25": 1.5, "Ir1–O29": 2.11, "C24–O29": 1.27, "C30–C34": 1.5, "Ir1–O35": 2.05, "C34–O35": 1.27, "C34–C36": 1.46, "C36–C38": 1.49, "C38–C39": 1.38, "Ir1–O43": 2.01, "C38–O43": 1.32}, "bader_charge_e": -1.33, "bader_charges_e": {"Ir1": 1.55, "C2": 0.01, "C6": 0.72, "O7": -1.04, "C8": -0.04, "C10": 0.73, "C11": 0.03, "O15": -1.05, "C16": 0.02, "C20": 0.25, "O21": -1.22, "C22": -0.51, "C24": 0.82, "C25": 0.01, "O29": -1.07, "C30": -0.01, "C34": 0.8, "O35": -1.07, "C36": -0.4, "C38": 0.65, "C39": -0.09, "O43": -1.04}, "work_function_eV": {"clean": 4.95, "with_it": 3.86}, "d_band_centre_of_the_bonded_atoms_when_clean_eV": -2.11, "largest_move_of_a_slab_atom_Å": 0.33, "wavenumbers_cm-1": "179i 30 35 50 58 69 73 77 82 87 93 100 115 143 146 160 174 179 192 198 218 232 248 257 261 270 281 285 290 306 311 315 323 354 365 416 435 461 467 472 482 521 536 556 561 619 629 643 647 654 664 683 695 698 703 713 773 790 793 824 836 913 921 925 933 946 947 979 990 1002 1003 1004 1012 1014 1016 1019 1036 1069 1134 1161 1170 1193 1265 1272 1305 1317 1329 1342 1343 1344 1351 1371 1389 1397 1400 1407 1408 1417 1419 1422 1425 1426 1433 1449 1495 1504 1522 1525 1570 2819 2888 2922 2926 2931 2955 2980 2988 2998 2998 2999 3013 3018 3042 3054 3054 3056 3067 3109 3164", "structure_Å": "Ir1 0.00 0.00 3.35; C2 4.24 -0.43 3.32; H3 4.54 0.63 3.25; H4 4.31 -0.83 2.30; H5 4.93 -0.96 3.98; C6 2.81 -0.52 3.79; O7 1.96 -0.03 2.96; C8 2.53 -1.08 5.04; H9 3.38 -1.46 5.61; C10 1.27 -1.19 5.66; C11 1.15 -1.84 7.01; H12 2.13 -2.05 7.46; H13 0.57 -1.19 7.68; H14 0.60 -2.79 6.91; O15 0.15 -0.79 5.18; C16 -2.08 2.54 2.07; H17 -2.86 1.87 1.68; H18 -1.97 2.37 3.16; H19 -2.39 3.58 1.90; C20 -0.76 2.32 1.37; O21 -0.30 0.90 1.56; C22 0.32 3.25 1.88; H23 -0.09 4.28 1.95; C24 0.87 2.94 3.21; C25 1.86 3.91 3.79; H26 2.85 3.66 3.36; H27 1.91 3.82 4.88; H28 1.64 4.94 3.49; O29 0.56 1.94 3.93; C30 -4.28 -0.44 2.92; H31 -4.50 0.31 3.69; H32 -4.95 -1.30 2.99; H33 -4.47 0.02 1.92; C34 -2.83 -0.83 2.96; O35 -2.05 -0.01 3.50; C36 -2.45 -2.11 2.36; H37 -3.25 -2.84 2.52; C38 -1.11 -2.68 2.68; C39 -0.98 -4.06 2.70; H40 -1.86 -4.68 2.83; H41 0.00 -4.50 2.87; H42 -1.31 -4.38 0.93; O43 -0.04 -1.92 2.74; Ir(s) -0.87 2.41 -0.78; Si(s) -0.05 0.29 -0.03; Si(s) 1.29 3.54 0.14; Si(s) -2.56 -2.18 0.23; Ir(s) -1.88 -4.46 -0.63"}}, "notes": ["Ir(acac)3* is taken as it lands from the gas, with no full bond from its Ir to the slab. A form with one may be much lower, and may be the one in which it lands on another face.", "In RPBE the reactant lies above the free molecule at this structure, so that method's rates here mean little."], "run_times": ["a search for a fragment's poses with the learned potential PET-MAD (139 atoms): 3,206 s on 16 vCPUs (Intel Xeon).", "a search for a step's saddles with the learned potential PET-MAD (139 atoms): 1,014 s on 16 vCPUs (AMD EPYC).", "rev-vdW-DF2 search for a saddle and its ends in our DFT code, with the learned potential PET-MAD choosing the steps (139 atoms): 2,747 s on 16 vCPUs (Intel Xeon).", "rev-vdW-DF2 relaxation of a slab in our DFT code (96 atoms): 55 s on 16 vCPUs (AMD EPYC).", "rev-vdW-DF2 single point on a slab in our DFT code, with a search for lower electronic states, 3 runs (96 to 139 atoms): 26 to 345 s each on 16 vCPUs (AMD EPYC).", "r²SCAN+rVV10 single point on a slab in our DFT code, with a search for lower electronic states, 2 runs (96 to 139 atoms): 161 to 270 s each on 16 vCPUs (AMD EPYC, Intel Xeon).", "optB88-vdW single point on a slab in our DFT code, with a search for lower electronic states, 2 runs (96 to 139 atoms): 31 to 69 s each on 16 vCPUs (AMD EPYC, Intel Xeon).", "RPBE single point on a slab in our DFT code, with a search for lower electronic states, 2 runs (96 to 139 atoms): 26 to 41 s each on 16 vCPUs (AMD EPYC).", "searches for saddles and their ends with a learned potential, and not DFT (139 atoms): 11 s on one shared H100.", "rev-vdW-DF2 force constants of an adsorbate by finite differences in our DFT code, 8 runs (139 atoms): 736 to 2,311 s each on 16 vCPUs (AMD EPYC, Intel Xeon)."]}